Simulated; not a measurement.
{"formula": "FePd7Cu4", "space_group": "P-3m1", "property": "relaxed structure and formation energy", "method": {"name": "r²SCAN", "program": "dft", "known_error": "On magnetic metals in our tests, it missed measured formation enthalpies by 0.08 eV per atom and volumes by 2% on average. Its competing phases and elements may have used any of our builds. Put on one zero, their energies agreed within 0.13 meV per atom in nine of ten, but about one magnetic run in fifty ended in another state."}, "notes": ["A learned potential took the relaxation's first steps, and DFT finished it. No distortion of lower symmetry was looked for, except any that an order of spins or orbitals brings, so the crystal may be unstable against one.", "The hull is built from a list of measured and predicted phases of these elements, in the same method. Most of those were relaxed by a learned potential and then loosely by DFT, which in a few left the potential's cell as it was.", "In our tests the cohesive energies of 22 transition metals missed by 0.4 eV per atom on average, and a compound carries its elements' errors in proportion.", "The states at the Fermi level are averaged over about 0.1 eV.", "A label such as Pd1 counts that element's sites, in the structure's order.", "The formation energy is relative to ferromagnetic bcc Fe, fcc Pd (ferromagnetic in r²SCAN, unlike the real metal; the moments lower that metal by about 10 meV per Pd atom) and fcc Cu.", "Our list of phases has no other structure of this formula, so none was compared.", "r²SCAN puts the magnetic metals Cr, Fe and Co too low in energy beside many of their compounds, so one that has been made can seem unstable, most of all where that element is among its competing phases. In our tests, the formation energies of CoSb, Co₂P, Zr₂Co, HfCo₂, FeGe, FeSi and Cr₃Si lay about 0.1 to 0.2 eV per atom above measured ones, but those of Pt's alloys with Cr or Fe (CrPt₃, FePt, FePt₃ and Fe₃Pt) lay about as far below.", "r²SCAN can give a metal moments that are too large, or that the real one lacks, and can choose the wrong order."], "caution": "Some of these results are doubtful; see the notes after them.", "values": {"formation_energy_eV_per_atom": -0.096, "energy_above_hull_meV_per_atom": 48, "cohesive_energy_eV_per_atom": 4.17, "band_gap_eV": 0.0, "states_at_fermi_level_per_eV_per_atom": 0.46, "unenhanced_sommerfeld_coefficient_mJ_per_K2_per_mol_of_atoms": 1.09, "density_g_per_cm3": 10.66, "volume_Å3_per_atom": 13.7, "magnetic_order": "antiferromagnetic", "kind_of_order_is_decided_in_this_method": false, "net_moment_μB_per_formula_unit": 0.0, "dimensions_of_bonding": 3, "is_polar": false, "nearest_neighbours_Å": {"Cu–Cu": 2.48, "Fe–Pd": 2.48, "Pd–Cu": 2.55}, "neighbours": {"Fe": "8 Pd (2 at 2.48 and 6 at 2.60 Å) [cube]", "Pd1": "6 Cu at 2.64 Å and 8 Pd (2 at 2.74 and 6 at 2.94 Å)", "Pd2": "1 Fe at 2.48 Å, 3 Cu at 2.55 Å and 7 Pd (3 at 2.71, 1 at 2.74 and 3 at 2.97 Å)", "Pd3": "3 Fe at 2.60 Å, 4 Cu (1 at 2.62 and 3 at 2.64 Å) and 7 Pd (1 at 2.79, 3 at 2.96 and 3 at 2.97 Å)", "Pd4": "4 Cu (3 at 2.55 and 1 at 2.56 Å) and 7 Pd (3 at 2.71, 1 at 2.79 and 3 at 2.94 Å)", "Cu1 and Cu2": "1 Cu at 2.48 Å and 7 Pd at 2.55 to 2.64 Å"}, "shortest_distances_of_other_pairs_Å": {"Fe–Cu": 3.05}, "lowest_mixture_of_other_formulas": [{"formula": "FePd6Cu2", "space_group": "Fmmm", "share_of_atoms": 0.5, "formation_energy_eV_per_atom": -0.145, "structure_is_by_analogy": true}, {"formula": "FePd6Cu5", "space_group": "Cmmm", "share_of_atoms": 0.333, "formation_energy_eV_per_atom": -0.155, "structure_is_from": "Alexandria"}, {"formula": "PdCu", "space_group": "Pm-3m", "share_of_atoms": 0.167, "formation_energy_eV_per_atom": -0.124, "structure_is_from": "the Materials Project"}], "energy_above_that_mixture_meV_per_atom": 48}, "structure": {"cell": {"a": 4.261, "c": 10.454}, "sites": [["Fe", "1a", 0, 0, 0], ["Pd", "1b", 0, 0, 0.5], ["Pd", "2c", 0, 0, 0.2377], ["Pd", "2d", "1/3", "2/3", 0.0791], ["Pd", "2d", "1/3", "2/3", 0.3464], ["Cu", "2d", "1/3", "2/3", 0.591], ["Cu", "2d", "1/3", "2/3", 0.8282]], "relaxed_in": "r²SCAN", "before_relaxation": {"source": "a calculated one from the Alexandria database", "space_group": "P-3m1", "cell": {"a": 4.308, "c": 10.603}, "sites": [["Fe", "1a", 0, 0, 0], ["Pd", "1b", 0, 0, 0.5], ["Pd", "2c", 0, 0, 0.2376], ["Pd", "2d", "1/3", "2/3", 0.0796], ["Pd", "2d", "1/3", "2/3", 0.3467], ["Cu", "2d", "1/3", "2/3", 0.5915], ["Cu", "2d", "1/3", "2/3", 0.8295]]}}, "notes_on_the_results": {"notes": ["The magnetic order is undecided, since the lowest states are too close to rank with confidence."]}, "run_times": {"relaxation_and_ground_state": ["The learned potential PET-OMat, first guess at the structure, which DFT may not use (12 atoms): 11 s on 4 vCPUs (AMD EPYC).", "r²SCAN single point, 4 runs (12 atoms): from 12 s (243 k-points, light settings) to 22 s (256 k-points, spin-polarised, light settings) on 4 vCPUs (Intel Xeon), summing to 67 s.", "r²SCAN single point, 7 runs (spin-polarised): from 21 s to 79 s (both of those: 24 atoms, 128 k-points, light settings) on 16 vCPUs, summing to 6.1 min.", "r²SCAN relaxation (12 atoms, 243 k-points, spin-polarised, 5 steps): 10 s on 16 vCPUs (AMD EPYC).", "r²SCAN single point with band energies (24 atoms, 288 k-points, bands at 102 k-points, spin-polarised): 55 s on 16 vCPUs (AMD EPYC).", "Together these used 2.0 vCPU-hours."]}}